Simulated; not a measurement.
{"subject": "A step of wet etching: the Si–O bond of SiF₃–OSiF₃, attacked in water by water, with 3 further water molecules", "context": "The cluster is a free molecule that stands for one site of SiO₂, with no lattice to hold it. The etchant is met in rinses and every aqueous bath. Clusters and etchants are crossed systematically, so this needn't be a workable etch, and one step's rate isn't a film's etch rate.", "cluster_smiles": "F[Si](F)(F)[O:2][Si:1](F)(F)F", "etchant_smiles": "[OH2:3]", "numbered_atoms": "1 is the centre, 2 leaves it, and 3 or an atom like it attacks. Protons on N, O, S and halogens are free to move, so the names are of the starting forms.", "total_charge": 0, "method": {"search": "A learned potential (OrbMol-v2), with a correction for the solvent that we fitted to DFT, searched at random for the complexes, intermediates and saddles, with protons passing directly or by way of the other molecules. It kept only paths on which the named etchant breaks the named bond, though a water may bind the centre too, and which leave the cluster's other bonds whole. So an attack by another of the molecules, on another bond or on a capping group may be faster. Most of that search ran on a quicker network that we taught to copy the potential, which then refined the lowest. All structures are closed shells, so no path by way of radicals, or of the solid's own electrons and holes, was searched.", "structures_and_vibrations": "B3LYP-D4 in PySCF, in a C-PCM continuum of water with SMD's radii (but at least 2 Å for metals), then converged the lowest candidates, followed each saddle downhill to both its ends by relaxations in short steps, and gave the vibrations, by differences of its forces. Its basis is def2-SVP on H to F, and def2-TZVP on heavier atoms without the main groups' f functions, with diffuse functions on N, chalcogens and halogens. Every structure, vibration and energy here is from DFT or beyond. ", "energies": "Final energies are single points by PySCF, in the def2-TZVPD basis with density fitting, in SMD's continuum of water at 25 °C, with SMD18's radii for Br and I and at least 2 Å for each metal. Elements past Kr have def2's scalar-relativistic core potentials, and there is no other relativity, no spin–orbit coupling and no counterpoise correction. The second continuum is C-PCM, with 1.2 times the van der Waals radii (1.32 Å for H, and at least 2.4 Å for metals) and no surface tensions. The values in a vacuum are on the same structures. There most ions with two or more negative charges don't bind their last electrons, which only the basis holds in. CCSD(T) is a composite estimate of its basis limit in a vacuum, with ωB97M-V's solvation energy added: Hartree–Fock in quadruple zeta, MP2's correlation extrapolated from triple and quadruple zeta (both by PySCF), and Psi4's DLPNO-CCSD(T) less its local MP2 in triple zeta, with its normal cut-offs, but for a tight one on pairs and looser ones on triples. The bases are jun-cc-pV(n+d)Z for H, B to F and Al to Cl, cc-pwCVnZ for the d block, and aug-cc-pwCVnZ less its highest diffuse shell for the heavier p block, with core potentials from Cu on. The d block's outer cores and the heavier p block's d shells are correlated, and other cores are frozen. On 14 small reactions of ours, the local approximation was 0.014 eV (0.6% of their mean size) from canonical CCSD(T) on average, and at most 0.04 eV (3%), and bound every complex a little too weakly.", "charges_and_bond_orders": "Charges, Wiberg's bond orders (both in intrinsic atomic orbitals) and frontier levels are ωB97M-V's in SMD. Atoms are numbered by their lines in that point's own structure, and angles are in degrees.", "free_energies": "A free energy adds to each method's energy the zero-point and thermal terms of a rigid rotor and harmonic oscillator, with Grimme's free-rotor entropy for soft modes, at 1 mol/L. Each state is the lowest arrangement that was found for it, with no symmetry number or entropy of conformers, so values are for one bond. Changes of conformer and of hydrogen bonds, the moves of protons away from an intermediate's centre or within the reactants' and products' complexes, and a metal's uptake of water are all taken to be fast.", "barriers_and_rates": "The barrier is the largest rise in free energy along the path, from the separate reactants, their complex, or any intermediate that is reached before that rise's top. B3LYP-D4, with estimated thermal terms, judges which minima off the path are so reached. But where such a minimum seemed deep enough to raise the barrier, and its way in lay within about 30 kJ/mol of that top, ωB97M-V at 25 °C settles it for all methods. Every method's barrier is along the path that is lowest by ωB97M-V, which needn't be its own lowest. Rates are Eyring's, with no tunnelling or recrossing. The continuum is that of pure water at 25 °C at every temperature, which is a rough stand-in for a hot or concentrated bath, and its own entropy is counted in the energy. Bringing molecules together costs a gas's entropy here, so a barrier from the separate reactants probably grows too fast with temperature, by roughly 15 kJ/mol in 100 K, and these rates give no reliable activation energy."}, "known_errors": "These calculations missed their check against measurements, in every method. On 31 measured rates of molecules in water, ωB97M-V's barriers are 13 kJ/mol (17%) off on average, which is over a hundredfold in rate. It orders 49 of 53 clearly different pairs of molecules' rates rightly, but its differences are about as far off as the measured ones are large. Against 19 etch rates of Si, Ge and their compounds, each taken as one site's barrier, it's 27 kJ/mol (30%) off, and orders only 16 of 21 clear pairs rightly, so it doesn't predict selectivities. Its 22 activation energies are 30 kJ/mol (51%) too low on average. No molecule tested an oxidation, fluoride's attack on Si, or any bond of Si or Ge but Si–O, and nothing tested HfO₂, ZrO₂, a low-k film or any III–V compound but AlN. For Si–O bonds, ωB97M-V's barriers are 13 kJ/mol (19%) too high on average for four methylsiloxanes with H₃O⁺ and OH⁻, but 30 (30%) too low against six etch rates of silica. In our own tests, three new searches in place of the one, with an earlier and less thorough way of following them up, moved 102 barriers by 4 kJ/mol (6%) on average, 13 of them by over 10, and by at most 26. Converging and vibrating the structures again in a triple-zeta basis on every atom moved 21 smaller cases' barriers by 1.2 kJ/mol (1.4%) on average, and by at most 4. The forces leave out the grid's response. Adding it, on a finer grid, moved 34 structures' free energies by 0.3 kJ/mol on average (0.4% of a typical barrier), and by at most 3.", "separate_reactants": {"about": "The zero of every level is the cluster alone at 1 mol/L, and the etchant together with its waters at 13.8 mol/L, which is pure water's 55.3 shared among such clusters, each in the continuum.", "cluster": {"centre": "Si6", "centre's_charge": 2.19, "centre's_neighbours": [{"atoms": "Si6–O5", "group": "O(Si), which leaves", "length_ang": 1.591, "bond_order": 0.72, "charge": -1.03, "hydrogen_bonds_accepted": 0}, {"atoms": "Si6–F7", "group": "F", "length_ang": 1.576, "bond_order": 0.68, "charge": -0.56, "hydrogen_bonds_accepted": 0, "angle_from_the_leaving_atom": 111}, {"atoms": "Si6–F8", "group": "F", "length_ang": 1.577, "bond_order": 0.68, "charge": -0.56, "hydrogen_bonds_accepted": 0, "angle_from_the_leaving_atom": 111}, {"atoms": "Si6–F9", "group": "F", "length_ang": 1.577, "bond_order": 0.68, "charge": -0.56, "hydrogen_bonds_accepted": 0, "angle_from_the_leaving_atom": 111}], "highest_filled_eV": -14.073, "lowest_empty_eV": 0.413}, "etchant_with_its_waters": {"molecules": "4 H₂O", "highest_filled_eV": -11.552}}, "mechanism": "associative: the centre takes a new group, and the bond breaks afterwards", "lowest_path_found": [{"point": "the reactants' complex", "molecules": "Si₂OF₆ + 4 H₂O", "free_energy_at_25_C_kJ_per_mol": {"ωB97M-V": 15.2, "PBE0-D3(BJ)": 20.8, "r²SCAN-D4": 12.7, "LC-ωPBE-D3(BJ)": 21.0, "ωB97M-V in C-PCM": 18.9}, "energy_without_thermal_terms_by_ωB97M-V_kJ_per_mol": -33.0, "centre": "Si6", "centre's_charge": 2.15, "centre's_neighbours": [{"atoms": "Si6–O5", "group": "O(Si), which leaves", "length_ang": 1.601, "bond_order": 0.72, "charge": -1.02, "hydrogen_bonds_accepted": 0}, {"atoms": "Si6–F7", "group": "F", "length_ang": 1.579, "bond_order": 0.67, "charge": -0.56, "hydrogen_bonds_accepted": 0, "angle_from_the_leaving_atom": 114}, {"atoms": "Si6–F8", "group": "F", "length_ang": 1.578, "bond_order": 0.67, "charge": -0.56, "hydrogen_bonds_accepted": 0, "angle_from_the_leaving_atom": 114}, {"atoms": "Si6–F9", "group": "F", "length_ang": 1.586, "bond_order": 0.66, "charge": -0.57, "hydrogen_bonds_accepted": 0, "angle_from_the_leaving_atom": 106}], "imaginary_modes_counted_as_real_per_cm": ["15i"]}, {"point": "saddle 1", "what": "Between the two ends of its descents, Si6–O13 forms.", "unstable_mode_per_cm": "53i", "that_mode_mostly_changes": ["Si6–O13"], "free_energy_at_25_C_kJ_per_mol": {"ωB97M-V": 18.7, "PBE0-D3(BJ)": 24.2, "r²SCAN-D4": 16.2, "LC-ωPBE-D3(BJ)": 23.9, "ωB97M-V in C-PCM": 24.0}, "energy_without_thermal_terms_by_ωB97M-V_kJ_per_mol": -33.1, "centre": "Si6", "centre's_charge": 2.13, "centre's_neighbours": [{"atoms": "Si6–O5", "group": "O(Si), which leaves", "length_ang": 1.607, "bond_order": 0.71, "charge": -1.02, "hydrogen_bonds_accepted": 0}, {"atoms": "Si6–F7", "group": "F", "length_ang": 1.597, "bond_order": 0.64, "charge": -0.58, "hydrogen_bonds_accepted": 0, "angle_from_the_leaving_atom": 103}, {"atoms": "Si6–F8", "group": "F", "length_ang": 1.583, "bond_order": 0.67, "charge": -0.56, "hydrogen_bonds_accepted": 0, "angle_from_the_leaving_atom": 116}, {"atoms": "Si6–F9", "group": "F", "length_ang": 1.582, "bond_order": 0.67, "charge": -0.56, "hydrogen_bonds_accepted": 0, "angle_from_the_leaving_atom": 116}, {"atoms": "Si6–O13", "group": "OH₂", "length_ang": 2.546, "bond_order": 0.13, "charge": -0.74, "hydrogen_bonds_accepted": 1, "angle_from_the_leaving_atom": 78}]}, {"point": "intermediate 1", "what": "an adduct", "molecules": "Si₂H₂O₂F₆ + 3 H₂O", "free_energy_at_25_C_kJ_per_mol": {"ωB97M-V": -7.4, "PBE0-D3(BJ)": -8.2, "r²SCAN-D4": -14.6, "LC-ωPBE-D3(BJ)": -10.8, "ωB97M-V in C-PCM": 0.7}, "energy_without_thermal_terms_by_ωB97M-V_kJ_per_mol": -60.7, "centre": "Si6", "centre's_charge": 2.05, "centre's_neighbours": [{"atoms": "Si6–O5", "group": "O(Si), which leaves", "length_ang": 1.676, "bond_order": 0.62, "charge": -1.02, "hydrogen_bonds_accepted": 0}, {"atoms": "Si6–F7", "group": "F", "length_ang": 1.688, "bond_order": 0.52, "charge": -0.63, "hydrogen_bonds_accepted": 0, "angle_from_the_leaving_atom": 91}, {"atoms": "Si6–F8", "group": "F", "length_ang": 1.626, "bond_order": 0.62, "charge": -0.59, "hydrogen_bonds_accepted": 0, "angle_from_the_leaving_atom": 118}, {"atoms": "Si6–F9", "group": "F", "length_ang": 1.668, "bond_order": 0.54, "charge": -0.64, "hydrogen_bonds_accepted": 0, "angle_from_the_leaving_atom": 91}, {"atoms": "Si6–O12", "group": "OH₂", "length_ang": 1.702, "bond_order": 0.59, "charge": -0.74, "hydrogen_bonds_accepted": 0, "angle_from_the_leaving_atom": 121}]}, {"point": "saddle 2", "what": "Between the two ends of its descents, H18 moves from O12 to O11.", "unstable_mode_per_cm": "394i", "that_mode_mostly_changes": ["O12–H18", "O11–H18"], "free_energy_at_25_C_kJ_per_mol": {"ωB97M-V": -9.3, "PBE0-D3(BJ)": -10.7, "r²SCAN-D4": -17.9, "LC-ωPBE-D3(BJ)": -13.4, "ωB97M-V in C-PCM": 2.3}, "energy_without_thermal_terms_by_ωB97M-V_kJ_per_mol": -56.1, "note": "By ωB97M-V, with the thermal terms, it lies under a neighbouring minimum, and so is no barrier from that side.", "centre": "Si6", "centre's_charge": 2.04, "centre's_neighbours": [{"atoms": "Si6–O5", "group": "O(Si), which leaves", "length_ang": 1.683, "bond_order": 0.61, "charge": -1.03, "hydrogen_bonds_accepted": 0}, {"atoms": "Si6–F7", "group": "F", "length_ang": 1.697, "bond_order": 0.51, "charge": -0.64, "hydrogen_bonds_accepted": 0, "angle_from_the_leaving_atom": 90}, {"atoms": "Si6–F8", "group": "F", "length_ang": 1.631, "bond_order": 0.61, "charge": -0.6, "hydrogen_bonds_accepted": 0, "angle_from_the_leaving_atom": 117}, {"atoms": "Si6–F9", "group": "F", "length_ang": 1.677, "bond_order": 0.53, "charge": -0.64, "hydrogen_bonds_accepted": 0, "angle_from_the_leaving_atom": 91}, {"atoms": "Si6–O12", "group": "OH", "length_ang": 1.679, "bond_order": 0.64, "charge": -0.8, "hydrogen_bonds_accepted": 1, "angle_from_the_leaving_atom": 121}], "other_changing_bonds": [{"atoms": "O11–H18", "length_ang": 1.181, "bond_order": 0.44}, {"atoms": "O12–H18", "length_ang": 1.229, "bond_order": 0.39}]}, {"point": "intermediate 2", "what": "an adduct", "molecules": "Si₂HO₂F₆⁻ + H₃O⁺ + 2 H₂O", "free_energy_at_25_C_kJ_per_mol": {"ωB97M-V": -7.3, "PBE0-D3(BJ)": -7.9, "r²SCAN-D4": -15.7, "LC-ωPBE-D3(BJ)": -11.2, "ωB97M-V in C-PCM": 8.4}, "energy_without_thermal_terms_by_ωB97M-V_kJ_per_mol": -66.8, "centre": "Si6", "centre's_charge": 2.02, "centre's_neighbours": [{"atoms": "Si6–O5", "group": "O(Si), which leaves", "length_ang": 1.681, "bond_order": 0.61, "charge": -1.02, "hydrogen_bonds_accepted": 0}, {"atoms": "Si6–F7", "group": "F", "length_ang": 1.702, "bond_order": 0.51, "charge": -0.64, "hydrogen_bonds_accepted": 0, "angle_from_the_leaving_atom": 91}, {"atoms": "Si6–F8", "group": "F", "length_ang": 1.702, "bond_order": 0.49, "charge": -0.61, "hydrogen_bonds_accepted": 1, "angle_from_the_leaving_atom": 89}, {"atoms": "Si6–F9", "group": "F", "length_ang": 1.63, "bond_order": 0.61, "charge": -0.59, "hydrogen_bonds_accepted": 0, "angle_from_the_leaving_atom": 117}, {"atoms": "Si6–O10", "group": "OH", "length_ang": 1.669, "bond_order": 0.7, "charge": -0.88, "hydrogen_bonds_accepted": 1, "angle_from_the_leaving_atom": 120}]}, {"point": "saddle 3", "what": "Between the two ends of its descents, Si6–O5 breaks and H19 moves from O13 to O5.", "unstable_mode_per_cm": "400i", "that_mode_mostly_changes": ["O5–H19", "O13–H19"], "free_energy_at_25_C_kJ_per_mol": {"ωB97M-V": 14.3, "PBE0-D3(BJ)": 15.4, "r²SCAN-D4": 5.8, "LC-ωPBE-D3(BJ)": 15.1, "ωB97M-V in C-PCM": 25.3}, "energy_without_thermal_terms_by_ωB97M-V_kJ_per_mol": -30.5, "centre": "Si6", "centre's_charge": 2.06, "centre's_neighbours": [{"atoms": "Si6–O5", "group": "O(Si), which leaves", "length_ang": 2.235, "bond_order": 0.22, "charge": -0.96, "hydrogen_bonds_accepted": 1}, {"atoms": "Si6–F7", "group": "F", "length_ang": 1.604, "bond_order": 0.63, "charge": -0.58, "hydrogen_bonds_accepted": 0, "angle_from_the_leaving_atom": 80}, {"atoms": "Si6–F8", "group": "F", "length_ang": 1.61, "bond_order": 0.61, "charge": -0.57, "hydrogen_bonds_accepted": 0, "angle_from_the_leaving_atom": 80}, {"atoms": "Si6–F9", "group": "F", "length_ang": 1.628, "bond_order": 0.59, "charge": -0.61, "hydrogen_bonds_accepted": 0, "angle_from_the_leaving_atom": 175}, {"atoms": "Si6–O10", "group": "OH", "length_ang": 1.603, "bond_order": 0.83, "charge": -0.93, "hydrogen_bonds_accepted": 0, "angle_from_the_leaving_atom": 86}], "other_changing_bonds": [{"atoms": "O5–H19", "length_ang": 1.218, "bond_order": 0.4}, {"atoms": "O13–H19", "length_ang": 1.19, "bond_order": 0.43}]}, {"point": "the products' complex", "molecules": "SiH₃O₂F₃ + SiHOF₃ + 2 H₂O", "free_energy_at_25_C_kJ_per_mol": {"ωB97M-V": -6.9, "PBE0-D3(BJ)": -4.1, "r²SCAN-D4": -10.8, "LC-ωPBE-D3(BJ)": -9.8, "ωB97M-V in C-PCM": 2.2}, "energy_without_thermal_terms_by_ωB97M-V_kJ_per_mol": -56.7, "centre": "Si6", "centre's_charge": 2.04, "centre's_neighbours": [{"atoms": "Si6–O5", "group": "OH(Si), which leaves", "length_ang": 3.747, "bond_order": 0, "charge": -0.92, "hydrogen_bonds_accepted": 0}, {"atoms": "Si6–F7", "group": "F", "length_ang": 1.623, "bond_order": 0.6, "charge": -0.59, "hydrogen_bonds_accepted": 0}, {"atoms": "Si6–F8", "group": "F", "length_ang": 1.668, "bond_order": 0.56, "charge": -0.63, "hydrogen_bonds_accepted": 0}, {"atoms": "Si6–F9", "group": "F", "length_ang": 1.624, "bond_order": 0.61, "charge": -0.59, "hydrogen_bonds_accepted": 0}, {"atoms": "Si6–O11", "group": "OH₂", "length_ang": 1.831, "bond_order": 0.45, "charge": -0.72, "hydrogen_bonds_accepted": 0}, {"atoms": "Si6–O12", "group": "OH", "length_ang": 1.662, "bond_order": 0.69, "charge": -0.87, "hydrogen_bonds_accepted": 1}], "imaginary_modes_counted_as_real_per_cm": ["20i"]}], "barrier": {"at_25_C_kJ_per_mol": {"ωB97M-V": 32.8, "PBE0-D3(BJ)": 24.2, "r²SCAN-D4": 24.5, "LC-ωPBE-D3(BJ)": 34.8, "ωB97M-V in C-PCM": 33.4}, "range_over_the_methods_kJ_per_mol": 10.6, "that_range_as_percent_of_ωB97M-V's_barrier": 32, "by_ωB97M-V_it_runs": "from intermediate 3, a side well that is reached more easily than that top, to saddle 3", "its_parts_by_ωB97M-V_kJ_per_mol": {"energy_in_a_vacuum": 20.2, "the_continuum": 32.7, "zero_point_energy": -15.6, "thermal_enthalpy": 1.7, "minus_T_times_entropy": -6.1}, "the_same_rise_by_the_structures'_B3LYP-D4_kJ_per_mol": 22.8}, "rates": [{"celsius": 25, "barrier_by_ωB97M-V_kJ_per_mol": 32.8, "log10_of_the_rate_per_second_in_pure_water": {"ωB97M-V": 7.0, "PBE0-D3(BJ)": 8.6, "r²SCAN-D4": 8.5, "LC-ωPBE-D3(BJ)": 6.7, "ωB97M-V in C-PCM": 6.9}}, {"celsius": 80, "barrier_by_ωB97M-V_kJ_per_mol": 32.1, "log10_of_the_rate_per_second_in_pure_water": {"ωB97M-V": 8.1, "PBE0-D3(BJ)": 8.0, "r²SCAN-D4": 9.1, "LC-ωPBE-D3(BJ)": 7.8, "ωB97M-V in C-PCM": 7.7}}, {"celsius": 160, "barrier_by_ωB97M-V_kJ_per_mol": 40.6, "log10_of_the_rate_per_second_in_pure_water": {"ωB97M-V": 8.1, "PBE0-D3(BJ)": 7.4, "r²SCAN-D4": 8.4, "LC-ωPBE-D3(BJ)": 7.4, "ωB97M-V in C-PCM": 7.0}}], "another_path": {"mechanism": "associative: the centre takes a new group, and the bond breaks afterwards", "points": ["the reactants' complex", {"point": "held point 1", "what": "No lower saddle was found for this part, in which Si6–O10 forms and H14 moves from O10 to O12. In its place this is the structure relaxed with Si6–O10 held apart, from which DFT falls to the bonded side when it's let go.", "force_left_on_that_bond_eV_per_ang": 0.08, "free_energy_at_25_C_kJ_per_mol": {"ωB97M-V": 24.6, "PBE0-D3(BJ)": 32.6, "r²SCAN-D4": 25.6, "LC-ωPBE-D3(BJ)": 28.9, "ωB97M-V in C-PCM": 30.4}, "energy_without_thermal_terms_by_ωB97M-V_kJ_per_mol": -14.2, "centre": "Si6", "centre's_charge": 2.17, "centre's_neighbours": [{"atoms": "Si6–O5", "group": "O(Si), which leaves", "length_ang": 1.586, "bond_order": 0.73, "charge": -1.02, "hydrogen_bonds_accepted": 0}, {"atoms": "Si6–F7", "group": "F", "length_ang": 1.578, "bond_order": 0.67, "charge": -0.56, "hydrogen_bonds_accepted": 0, "angle_from_the_leaving_atom": 112}, {"atoms": "Si6–F8", "group": "F", "length_ang": 1.577, "bond_order": 0.67, "charge": -0.56, "hydrogen_bonds_accepted": 0, "angle_from_the_leaving_atom": 113}, {"atoms": "Si6–F9", "group": "F", "length_ang": 1.582, "bond_order": 0.67, "charge": -0.56, "hydrogen_bonds_accepted": 0, "angle_from_the_leaving_atom": 110}, {"atoms": "Si6–O10", "group": "OH₂", "length_ang": 3.367, "bond_order": 0, "charge": -0.84, "hydrogen_bonds_accepted": 0, "angle_from_the_leaving_atom": 71}], "other_imaginary_modes_counted_as_real_per_cm": ["94i"]}, "intermediate 2", "saddle 3", "the products' complex"], "barrier_at_25_C_kJ_per_mol": {"ωB97M-V": 32.8, "PBE0-D3(BJ)": 32.6, "r²SCAN-D4": 25.6, "LC-ωPBE-D3(BJ)": 34.8, "ωB97M-V in C-PCM": 33.4}}, "other_minima": [{"point": "intermediate 3", "what": "an adduct", "molecules": "Si₂H₄O₃F₆ + 2 H₂O", "free_energy_at_25_C_kJ_per_mol": {"ωB97M-V": -18.5, "PBE0-D3(BJ)": -8.6, "r²SCAN-D4": -18.7, "LC-ωPBE-D3(BJ)": -19.7, "ωB97M-V in C-PCM": -8.1}, "energy_without_thermal_terms_by_ωB97M-V_kJ_per_mol": -83.3, "centre": "Si6", "centre's_charge": 1.98, "centre's_neighbours": [{"atoms": "Si6–O5", "group": "O(Si), which leaves", "length_ang": 1.724, "bond_order": 0.54, "charge": -1.04, "hydrogen_bonds_accepted": 0}, {"atoms": "Si6–F7", "group": "F", "length_ang": 1.671, "bond_order": 0.54, "charge": -0.62, "hydrogen_bonds_accepted": 0, "angle_from_the_leaving_atom": 94}, {"atoms": "Si6–F8", "group": "F", "length_ang": 1.665, "bond_order": 0.55, "charge": -0.63, "hydrogen_bonds_accepted": 0, "angle_from_the_leaving_atom": 94}, {"atoms": "Si6–F9", "group": "F", "length_ang": 1.671, "bond_order": 0.54, "charge": -0.63, "hydrogen_bonds_accepted": 0, "angle_from_the_leaving_atom": 169}, {"atoms": "Si6–O10", "group": "OH₂", "length_ang": 1.887, "bond_order": 0.4, "charge": -0.7, "hydrogen_bonds_accepted": 0, "angle_from_the_leaving_atom": 86}, {"atoms": "Si6–O13", "group": "OH₂", "length_ang": 1.888, "bond_order": 0.4, "charge": -0.69, "hydrogen_bonds_accepted": 0, "angle_from_the_leaving_atom": 86}]}], "ways_into_side_wells": [{"from": "intermediate 1", "to": "intermediate 3", "point": "saddle 4", "what": "Between the two ends of its descents, Si6–O13 forms.", "unstable_mode_per_cm": "36i", "that_mode_mostly_changes": ["Si6–O13"], "free_energy_at_25_C_kJ_per_mol": {"ωB97M-V": 3.1, "PBE0-D3(BJ)": 11.3, "r²SCAN-D4": 3.3, "LC-ωPBE-D3(BJ)": 2.4, "ωB97M-V in C-PCM": 10.9}, "energy_without_thermal_terms_by_ωB97M-V_kJ_per_mol": -44.5, "centre": "Si6", "centre's_charge": 2.05, "centre's_neighbours": [{"atoms": "Si6–O5", "group": "O(Si), which leaves", "length_ang": 1.659, "bond_order": 0.63, "charge": -1.02, "hydrogen_bonds_accepted": 0}, {"atoms": "Si6–F7", "group": "F", "length_ang": 1.62, "bond_order": 0.61, "charge": -0.59, "hydrogen_bonds_accepted": 0, "angle_from_the_leaving_atom": 111}, {"atoms": "Si6–F8", "group": "F", "length_ang": 1.662, "bond_order": 0.56, "charge": -0.62, "hydrogen_bonds_accepted": 0, "angle_from_the_leaving_atom": 92}, {"atoms": "Si6–F9", "group": "F", "length_ang": 1.629, "bond_order": 0.6, "charge": -0.59, "hydrogen_bonds_accepted": 0, "angle_from_the_leaving_atom": 137}, {"atoms": "Si6–O10", "group": "OH₂", "length_ang": 1.821, "bond_order": 0.46, "charge": -0.72, "hydrogen_bonds_accepted": 0, "angle_from_the_leaving_atom": 87}, {"atoms": "Si6–O13", "group": "OH₂", "length_ang": 3.144, "bond_order": 0.03, "charge": -0.77, "hydrogen_bonds_accepted": 0, "angle_from_the_leaving_atom": 67}]}], "net_reaction": {"about": "That bond's reaction with the neutral reagent, between separate molecules in the continuum with no explicit water, each at 1 mol/L but for water, which is pure. Against eight measured equilibria, ωB97M-V's net reactions are 28 kJ/mol (109%) too favourable for the four in which HF replaces a borate's OH, and 6 (47%) off on average for the rest.", "smiles": "F[Si](F)(F)O[Si](F)(F)F + O >> O[Si](F)(F)F + O[Si](F)(F)F", "free_energy_at_25_C_kJ_per_mol": {"ωB97M-V": -15.2, "PBE0-D3(BJ)": -14.6, "r²SCAN-D4": -14.8, "LC-ωPBE-D3(BJ)": -13.9, "CCSD(T)": -11.4, "ωB97M-V in C-PCM": -14.5}, "energy_without_thermal_terms_by_ωB97M-V_kJ_per_mol": 2.0}, "other_saddles_or_held_points": {"about": "These are the structures' own B3LYP-D4 energies, with no thermal terms, above the reactants' complex. None is on the paths above.", "list": [{"between": ["intermediate 3", "intermediate 2"], "is_a_saddle": true, "energy_kJ_per_mol": -25.4, "changing_bonds_ang": ["Si–O 3.05", "O–H 1.46", "O–H 1.05"]}, {"between": ["intermediate 3", "a side reaction's product"], "is_a_saddle": true, "energy_kJ_per_mol": -20.7, "changing_bonds_ang": ["Si–O 2.79", "Si–O 2.90"]}, {"between": ["the products' complex", "an adduct"], "is_a_saddle": true, "energy_kJ_per_mol": 1.7, "changing_bonds_ang": ["O–Si 2.18", "O–H 1.07", "O–H 1.41"]}, {"between": ["the products' complex", "intermediate 3"], "is_a_saddle": true, "energy_kJ_per_mol": 7.5, "changing_bonds_ang": ["O–Si 1.99", "O–H 1.12", "O–H 1.31", "O–H 1.84"]}, {"between": ["the reactants' complex", "intermediate 3"], "is_a_saddle": true, "energy_kJ_per_mol": 14.3, "changing_bonds_ang": ["Si–O 2.90", "Si–O 2.59"]}]}, "starts_in_the_search": 8561, "series": ["SiF₃ bound to another Si through O, in which what changes is the group that leaves", "SiF₃–OSiF₃ with each etchant"], "structures_ang": {"the separate cluster": ["F -2.474 0.191 0.785", "Si -1.164 -0.685 0.840", "F -0.711 -0.803 2.345", "F -1.514 -2.130 0.315", "O -0.014 -0.032 -0.045", "Si 1.161 0.679 -0.849", "F 1.416 -0.051 -2.223", "F 2.501 0.647 -0.019", "F 0.798 2.184 -1.148"], "the reactants' complex": ["F 0.011 -2.383 1.335", "Si 0.834 -2.152 0.009", "F 1.681 -0.825 0.113", "F 1.884 -3.335 -0.065", "O -0.063 -2.227 -1.312", "Si -1.277 -1.662 -2.190", "F -2.676 -1.709 -1.461", "F -1.016 -0.235 -2.811", "F -1.421 -2.636 -3.434", "O -0.015 0.750 2.594", "O -1.025 0.032 0.052", "O 0.233 2.205 -0.931", "O 1.499 2.739 1.442", "H -0.393 0.400 1.756", "H 0.470 0.006 2.982", "H -1.964 0.213 0.203", "H 2.435 2.489 1.424", "H -0.317 2.963 -1.179", "H -0.650 0.864 -0.345", "H 1.047 2.012 1.939", "H 0.725 2.491 -0.120"], "saddle 1": ["F -2.622 -2.781 -0.059", "Si -1.442 -1.767 0.218", "F -1.108 -1.062 -1.153", "F -0.197 -2.623 0.673", "O -1.912 -0.732 1.337", "Si -1.585 0.449 2.378", "F -2.883 0.494 3.307", "F -0.430 0.157 3.420", "F -1.550 1.913 1.781", "O 2.335 -0.985 -0.796", "O 1.403 0.488 -2.925", "O 0.190 2.121 -1.096", "O 0.518 0.415 0.942", "H 1.806 -0.098 -2.238", "H 1.721 -0.624 -0.122", "H 2.153 0.890 -3.390", "H -0.748 2.219 -1.323", "H 0.586 1.601 -1.841", "H 0.399 1.091 0.214", "H 2.141 -1.935 -0.831", "H 1.223 0.770 1.506"], "intermediate 1": ["F -0.406 4.289 -2.120", "Si -0.844 2.811 -2.496", "F -1.222 2.837 -4.036", "F -2.189 2.516 -1.708", "O 0.282 1.725 -2.241", "Si 1.167 1.132 -0.948", "F 0.446 2.240 0.101", "F 2.625 1.795 -0.666", "F 1.853 -0.046 -1.910", "O 0.654 -2.594 -0.107", "O -0.912 -0.014 2.071", "O 0.545 -0.103 0.044", "O -0.825 -2.766 2.219", "H 0.161 -2.801 0.725", "H 1.543 -2.966 0.012", "H -0.501 0.397 2.848", "H -0.943 -0.983 2.263", "H -0.048 0.043 0.898", "H 0.669 -1.134 -0.106", "H -1.676 -3.232 2.165", "H -0.380 -3.146 2.994"], "saddle 2": ["F -0.385 4.297 -2.119", "Si -0.841 2.820 -2.478", "F -1.251 2.846 -4.011", "F -2.178 2.544 -1.667", "O 0.279 1.725 -2.246", "Si 1.159 1.128 -0.941", "F 0.428 2.262 0.088", "F 2.614 1.805 -0.648", "F 1.876 -0.021 -1.931", "O 0.686 -2.670 -0.127", "O -0.880 -0.076 1.980", "O 0.545 -0.085 0.044", "O -0.841 -2.709 2.248", "H 0.194 -2.838 0.708", "H 1.562 -3.065 0.006", "H -0.468 0.367 2.742", "H -0.918 -1.058 2.193", "H -0.170 0.003 1.039", "H 0.705 -1.066 -0.140", "H -1.705 -3.153 2.215", "H -0.409 -3.054 3.047"], "intermediate 2": ["F 1.248 -1.228 -2.020", "Si 1.563 0.286 -1.664", "F 0.775 1.177 -2.714", "F 3.103 0.512 -1.980", "O 1.155 0.680 -0.190", "Si 1.402 0.144 1.384", "F 2.730 -0.794 0.882", "F 0.089 1.101 1.892", "F 2.389 1.031 2.331", "O 0.601 -1.205 1.952", "O -1.701 2.068 0.104", "O -1.677 -1.836 0.557", "O -1.820 -0.069 -1.209", "H -1.021 1.840 0.778", "H 1.120 -2.022 1.891", "H -1.320 2.798 -0.411", "H -1.799 0.854 -0.703", "H -0.879 -1.639 1.110", "H -1.519 -2.715 0.176", "H -2.667 -0.142 -1.682", "H -1.772 -0.838 -0.484"], "saddle 3": ["F 1.834 -3.021 0.172", "Si 0.621 -2.022 -0.090", "F 0.045 -2.440 -1.512", "F -0.492 -2.417 0.978", "O 1.024 -0.498 0.016", "Si 1.953 0.717 -1.613", "F 2.724 1.327 -0.347", "F 2.474 -0.745 -2.039", "F 2.756 1.552 -2.758", "O 0.458 1.182 -1.956", "O -1.802 0.195 -0.998", "O -2.276 0.580 1.740", "O 0.322 0.970 1.790", "H -0.354 0.800 -1.513", "H 0.723 0.714 2.637", "H -2.856 1.308 2.020", "H -2.024 0.355 -0.054", "H -2.597 -0.205 2.214", "H 0.680 0.225 0.934", "H -0.673 0.852 1.881", "H -2.540 0.572 -1.500"], "the products' complex": ["F 2.636 0.383 0.220", "Si 2.092 0.702 -1.238", "F 3.350 1.159 -2.094", "F 1.188 2.002 -1.113", "O 1.414 -0.528 -1.975", "Si -0.641 -1.693 0.934", "F 0.433 -1.360 2.104", "F -0.757 -3.286 1.414", "F -2.197 -1.401 1.299", "O -0.222 1.940 2.143", "O -0.446 0.049 0.405", "O -0.209 -2.083 -0.622", "O -1.998 0.801 -1.519", "H 0.708 2.059 2.394", "H -0.684 1.758 2.977", "H -0.375 0.773 1.116", "H -1.064 0.378 -0.333", "H -0.173 -3.030 -0.832", "H 0.771 -1.141 -1.508", "H -2.324 1.710 -1.418", "H -1.500 0.807 -2.353"], "held point 1": ["F 1.098 2.515 1.883", "Si 0.015 2.033 0.839", "F -0.827 3.339 0.502", "F 0.685 1.636 -0.531", "O -1.011 0.976 1.443", "Si -1.946 -0.195 1.964", "F -3.434 -0.011 1.473", "F -1.446 -1.623 1.522", "F -1.973 -0.186 3.546", "O -1.855 -0.262 -1.401", "O 2.091 -0.517 -3.021", "O 0.526 -1.574 -0.966", "O 1.565 -0.217 1.283", "H -1.016 -0.764 -1.253", "H -2.533 -0.945 -1.507", "H 2.476 -1.176 -3.620", "H 1.539 0.038 -3.594", "H 1.098 -1.240 -1.692", "H 0.895 -1.171 -0.152", "H 2.503 -0.032 1.117", "H 1.550 -0.622 2.165"], "intermediate 3": ["F 0.555 1.631 -3.306", "Si 0.981 1.231 -1.825", "F 1.316 2.605 -1.098", "F 2.368 0.466 -1.971", "O -0.076 0.343 -1.086", "Si -1.659 0.412 -0.406", "F -1.929 1.986 -0.896", "F -2.386 -0.247 -1.750", "F -3.058 0.337 0.506", "O -0.833 1.076 1.156", "O 1.618 0.395 1.476", "O 1.202 -2.113 0.384", "O -1.305 -1.332 0.223", "H 0.138 0.812 1.352", "H -1.348 1.017 1.977", "H 1.629 -0.542 1.172", "H 1.947 0.382 2.388", "H 1.353 -2.933 0.883", "H 1.614 -2.257 -0.484", "H -1.775 -1.615 1.025", "H -0.350 -1.652 0.280"], "saddle 4": ["F 2.564 -0.807 -0.945", "Si 1.830 0.361 -1.727", "F 1.808 0.011 -3.274", "F 2.834 1.594 -1.617", "O 0.448 0.811 -1.123", "Si -1.119 0.545 -0.647", "F -1.773 1.875 0.005", "F -1.699 0.845 -2.175", "F -2.113 -0.737 -0.507", "O -0.439 0.004 0.954", "O -2.044 -0.604 2.901", "O 1.661 1.165 1.943", "O 0.214 -1.958 -2.004", "H -2.502 -1.447 2.755", "H -1.074 -0.241 1.705", "H 0.376 0.473 1.331", "H -2.756 0.052 2.990", "H 1.878 2.012 1.520", "H 2.461 0.624 1.845", "H -0.502 -2.038 -2.652", "H -0.052 -2.541 -1.278"]}, "run_times": ["search by a learned potential (OrbMol-v2) plus a model of solvation, 3 runs (12 to 21 atoms): 147 to 915 s each on 16 vCPUs (AMD EPYC, Intel Xeon).", "convergence of saddles, with the descents to their ends, by B3LYP-D4 in C-PCM water, in PySCF, 14 runs (21 atoms): 260 to 1,757 s each on 8 vCPUs (AMD EPYC, Intel Xeon).", "relaxation of the lowest candidates by B3LYP-D4 in C-PCM water, in PySCF, 6 runs (21 atoms): 304 to 510 s each on 8 vCPUs (AMD EPYC, Intel Xeon).", "vibrations by B3LYP-D4 in C-PCM water, in PySCF, 11 runs (21 atoms): 434 to 869 s each on 16 vCPUs (AMD EPYC, Intel Xeon).", "def2-TZVPD single points in PySCF, in four functionals in SMD water, and in ωB97M-V also in C-PCM and a vacuum, 18 runs (3 to 21 atoms): 18 to 1,070 s each on 4 vCPUs (AMD EPYC, Intel Xeon).", "search by a learned potential (OrbMol-v2) plus a model of solvation, 3 runs (3 to 9 atoms): 10 to 93 s each on 4 vCPUs (AMD EPYC).", "relaxation of the lowest candidates by B3LYP-D4 in C-PCM water, in PySCF, 4 runs (3 to 12 atoms): 16 to 391 s each on 4 vCPUs (AMD EPYC).", "vibrations by B3LYP-D4 in C-PCM water, in PySCF, 4 runs (3 to 12 atoms): 7 to 235 s each on 4 vCPUs (AMD EPYC, Intel Xeon)."]}